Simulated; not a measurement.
{"material": "amorphous SiO₂/largely crystalline HfO₂ with an oxide layer of 75% P and 25% In", "family": "dipole layers between amorphous silica and largely crystalline hafnia", "design": {"dopant": "P", "codopant": "In", "share": 25}, "added_cations_1e14_per_cm2": {"In": 1.81, "P": 5.44}, "method": "Learned potentials made this structure. NEP89 quenched the two films, and PET-MAD relaxed them, and then, with every mass set to 25 u, melted the middle of the stack at 5000 K, held it at 3200 K for 4.5 ps, cooled it to 1400 K in 9 ps and then to 100 K, and relaxed it. r²SCAN at 500 eV (PAW, Γ point, dipole correction) then relaxed it for up to 12 steps, towards 0.12 eV/Å. Atoms tagged 0 stayed where the potentials put them, and those tagged 2 moved as one body. The undoped stacks' and crystalline oxides' values were calculated beforehand in the DFT code, with the same PAW files. A threshold shift is the vacuum step of a blank, which is the same stack with a layer of HfO₂, less this stack's. In trials with P alone, no chain of bonds joined the silica to the hafnia in 3 of 16 cells. The shift of such a cell is that of two separate faces with the oxide between them, and not of a bonded gate stack.", "check_against_measurements": "This method missed its check: for six elements, differences between mean shifts were 0.32 V off, where 0.25 was allowed and predicting no change gives 0.44. That supports a large change's direction, and not its size. The other quantities are unchecked. No measured shift was compared for In. No measured shift was compared for P.", "limits": "There is no silicon channel, gate metal or fixed charge, and the layer was put at the interface by hand. The potentials have no explicit long-range electrostatics. PET-MAD's energies favour large dipoles more than r²SCAN's do, so it probably exaggerates differences between layers. The slab's free faces can set its gap. The melt's height is fixed by an assumed volume for each oxide, which the added thickness mostly repeats.", "note": "This is one small glass. Its step scatters from glass to glass by 0.6 to 1.2 V, depending on the layer, so only the mean of many is a prediction. A state's shares are as the DFT code divides it among the atoms, and another division would give other shares.", "zero_of_the_shifts": "The blank only adds HfO₂ to HfO₂, which should shift nothing, yet its vacuum step lies 0.26 ± 0.05 V from that of the stack with no layer, for an unknown cause. So the zero of these shifts is unsure by about that much, and those from the blank were mostly more negative than the measured ones.", "threshold_shift_of_all_cells_V": {"mean": -0.354, "standard_error": 0.098, "cells": 124, "mean_from_the_stack_with_no_layer": -0.081}, "r2SCAN": {"vacuum_step_hafnia_less_silica_eV": -1.441, "slab_gap_eV": 3.567, "highest_filled_state_shares": {"O": 0.95, "Si": 0.0, "Hf": 0.01, "P": 0.04, "In": 0.0}, "lowest_empty_state_shares": {"O": 0.48, "Si": 0.0, "Hf": 0.11, "P": 0.03, "In": 0.38}, "threshold_shift_V": -0.083, "largest_force_left_eV_per_angstrom": 0.562, "dopants": {"In": {"effective_coordination_number": 6.15, "oxygen_bond_angstrom": 2.242, "share_of_its_oxygens_on_Si": 0.0, "share_of_its_oxygens_on_Hf": 0.73}, "P": {"effective_coordination_number": 3.91, "oxygen_bond_angstrom": 1.54, "share_of_its_oxygens_on_Si": 0.09, "share_of_its_oxygens_on_Hf": 0.59}}, "Si_O_Si_bridges": 47, "oxygens_on_one_Si": 2, "O_O_bonds": 0}, "structure_from_the_learned_potentials": {"cell_angstrom": [10.5, 10.5, 30.0], "elements": "O Si Si O O O Si O O O O Si O Si Si O Si Si O O O Si Si O O O O O O O O O Si O O O Si Si O O O Si O O O O Si O Si O Si O O O O Si O O Si Si O O Si Si O O Si O Si O O O Hf O O Hf O O Hf O O O Hf Hf Hf O O Hf O O Hf O O Hf O O O Hf O O O O O O Hf Hf O O O O O O O O O O O Hf Hf O O O O O O Hf Hf O O Hf O O Hf Hf Hf O O O O Hf O Hf Hf Hf O O P O O O P O O O In O O O In O O O O O P P P O O P", "tags": "11011110011110101111101110110111100101000000001100000110011111001001000012212211222112212211122211111112211121121222122111212212221122222111122111111111111111111111111111", "positions_angstrom": [[1.678, 2.644, 9.542], [1.811, 8.084, 9.457], [0.545, 3.571, 8.837], [0.686, 2.761, 12.014], [10.171, 4.132, 10.096], [8.447, 3.103, 11.883], [4.812, 2.741, 11.462], [4.433, 6.752, 5.25], [5.133, 9.379, 5.746], [5.759, 10.173, 10.353], [4.856, 5.483, 9.485], [8.253, 6.999, 11.202], [8.339, 9.952, 10.615], [8.955, 9.348, 6.887], [5.154, 0.16, 13.236], [5.259, 4.156, 5.306], [0.414, 7.916, 12.197], [6.906, 9.497, 11.269], [1.275, 9.26, 12.498], [5.09, 2.168, 9.936], [7.872, 5.631, 11.969], [8.358, 6.497, 8.14], [2.61, 9.861, 11.745], [5.848, 3.884, 11.959], [3.306, 3.319, 11.511], [4.256, 7.725, 7.687], [8.788, 6.69, 9.697], [9.306, 7.789, 12.168], [6.817, 6.023, 8.064], [3.257, 2.187, 14.636], [6.904, 7.89, 11.145], [6.542, 9.909, 12.801], [5.886, 0.9, 9.301], [9.848, 2.943, 7.863], [9.446, 10.3, 8.101], [3.874, 9.731, 12.766], [4.066, 5.213, 5.684], [2.018, 2.42, 11.133], [5.896, 3.523, 7.716], [5.955, 1.586, 5.791], [10.474, 4.151, 5.573], [6.244, 3.152, 6.17], [1.408, 8.662, 7.924], [2.59, 8.597, 5.683], [10.284, 9.016, 5.961], [8.441, 7.936, 7.46], [7.334, 4.212, 11.451], [9.794, 1.507, 10.218], [6.064, 0.06, 6.404], [7.864, 3.404, 5.984], [1.165, 8.214, 6.39], [2.559, 4.74, 5.236], [1.379, 4.453, 7.74], [7.443, 1.313, 9.056], [2.405, 0.893, 11.376], [1.242, 4.994, 6.188], [0.971, 6.608, 6.219], [2.519, 6.643, 9.248], [9.843, 2.872, 11.117], [8.794, 0.506, 9.446], [5.084, 1.527, 12.435], [7.214, 4.193, 9.838], [9.262, 3.897, 6.648], [3.867, 6.323, 8.477], [2.761, 9.116, 10.286], [5.434, 0.229, 7.904], [4.122, 8.143, 6.089], [0.735, 7.626, 10.615], [6.134, 4.733, 8.778], [9.126, 5.378, 7.29], [7.634, 10.082, 6.247], [3.843, 5.244, 7.283], [2.315, 9.724, 16.689], [5.562, 7.65, 22.947], [5.561, 10.373, 22.753], [0.507, 2.423, 19.502], [9.062, 7.649, 22.945], [7.314, 5.163, 24.708], [9.217, 4.509, 16.999], [5.581, 6.196, 18.944], [9.064, 10.373, 22.754], [0.311, 2.723, 24.758], [9.062, 3.87, 24.335], [8.96, 0.063, 20.573], [2.173, 10.182, 20.541], [3.811, 5.164, 24.708], [9.06, 2.399, 22.945], [3.762, 2.362, 19.543], [3.811, 7.972, 24.76], [7.311, 2.722, 24.764], [8.966, 4.561, 20.744], [3.846, 9.033, 20.812], [9.022, 2.181, 19.87], [9.063, 9.12, 24.337], [0.312, 7.972, 24.76], [0.312, 10.414, 24.711], [9.74, 4.62, 18.876], [2.116, 4.952, 20.655], [7.212, 0.973, 21.114], [7.16, 3.648, 20.68], [0.531, 8.76, 20.673], [0.435, 3.765, 21.055], [2.148, 3.699, 19.087], [0.311, 5.164, 24.708], [2.062, 3.87, 24.335], [7.043, 2.287, 19.124], [7.63, 9.033, 20.449], [7.458, 6.113, 20.939], [7.312, 10.412, 24.711], [3.853, 6.317, 20.97], [5.354, 1.089, 19.27], [9.063, 5.123, 22.751], [5.562, 8.704, 18.963], [2.062, 10.372, 22.754], [5.562, 5.124, 22.752], [5.562, 2.399, 22.948], [0.042, 6.298, 21.125], [5.562, 3.87, 24.335], [7.311, 6.535, 23.235], [10.453, 2.464, 17.541], [2.53, 9.144, 18.56], [1.007, 8.248, 15.751], [2.062, 2.398, 22.946], [0.4, 0.905, 21.055], [3.812, 2.723, 24.761], [3.811, 1.283, 23.236], [5.724, 10.013, 20.523], [7.312, 7.972, 24.762], [2.061, 5.124, 22.752], [2.062, 9.12, 24.336], [9.024, 0.616, 16.423], [3.653, 1.089, 21.14], [0.311, 6.534, 23.234], [5.563, 9.12, 24.337], [0.31, 1.284, 23.235], [2.061, 7.65, 22.944], [3.812, 10.414, 24.712], [4.876, 5.993, 15.79], [1.709, 6.79, 19.575], [3.923, 7.603, 19.275], [2.1, 1.162, 19.131], [7.311, 1.284, 23.237], [3.811, 6.535, 23.234], [5.593, 4.997, 20.574], [3.651, 0.682, 16.664], [8.248, 8.836, 17.258], [4.269, 1.661, 15.568], [9.932, 10.241, 18.64], [3.256, 6.518, 17.606], [7.741, 5.838, 17.225], [0.328, 7.382, 20.009], [5.34, 3.629, 18.908], [7.645, 0.408, 18.496], [10.488, 5.882, 15.744], [7.451, 7.474, 18.812], [9.712, 7.361, 19.023], [9.797, 2.754, 15.316], [3.838, 3.804, 20.971], [5.9, 4.638, 17.082], [7.654, 3.274, 17.46], [5.139, 2.673, 16.332], [0.775, 6.957, 13.543], [3.692, 8.311, 15.953], [2.44, 6.248, 15.228], [3.635, 6.784, 16.159], [8.727, 10.19, 17.668], [10.265, 1.655, 16.224], [0.934, 0.702, 16.023], [5.227, 0.572, 14.811], [0.955, 6.866, 15.109]]}, "structure_after_r2SCAN": {"cell_angstrom": [10.5, 10.5, 30.0], "elements": "O Si Si O O O Si O O O O Si O Si Si O Si Si O O O Si Si O O O O O O O O O Si O O O Si Si O O O Si O O O O Si O Si O Si O O O O Si O O Si Si O O Si Si O O Si O Si O O O Hf O O Hf O O Hf O O O Hf Hf Hf O O Hf O O Hf O O Hf O O O Hf O O O O O O Hf Hf O O O O O O O O O O O Hf Hf O O O O O O Hf Hf O O Hf O O Hf Hf Hf O O O O Hf O Hf Hf Hf O O P O O O P O O O In O O O In O O O O O P P P O O P", "tags": "11011110011110101111101110110111100101000000001100000110011111001001000012212211222112212211122211111112211121121222122111212212221122222111122111111111111111111111111111", "positions_angstrom": [[1.654, 2.61, 9.555], [1.8, 8.042, 9.385], [0.545, 3.571, 8.837], [0.666, 2.731, 12.021], [10.161, 4.112, 10.102], [8.427, 3.095, 11.885], [4.808, 2.648, 11.459], [4.433, 6.752, 5.25], [5.133, 9.379, 5.746], [5.764, 10.125, 10.312], [4.858, 5.488, 9.486], [8.197, 6.936, 11.174], [8.347, 9.868, 10.537], [8.955, 9.348, 6.887], [5.192, -0.003, 13.087], [5.259, 4.156, 5.306], [0.355, 7.708, 11.984], [6.92, 9.409, 11.175], [1.356, 8.894, 12.493], [5.069, 2.129, 9.922], [7.809, 5.599, 11.985], [8.358, 6.497, 8.14], [2.576, 9.708, 11.71], [5.81, 3.822, 11.96], [3.281, 3.124, 11.561], [4.256, 7.725, 7.687], [8.772, 6.608, 9.698], [9.247, 7.781, 12.099], [6.817, 6.023, 8.064], [2.938, 1.471, 14.124], [6.852, 7.81, 11.033], [6.604, 9.787, 12.72], [5.888, 0.878, 9.296], [9.848, 2.943, 7.863], [9.446, 10.3, 8.101], [3.917, 9.592, 12.608], [4.066, 5.213, 5.684], [1.965, 2.286, 11.145], [5.896, 3.523, 7.716], [5.955, 1.586, 5.791], [10.474, 4.151, 5.573], [6.244, 3.152, 6.17], [1.408, 8.662, 7.924], [2.59, 8.597, 5.683], [10.284, 9.016, 5.961], [8.441, 7.936, 7.46], [7.295, 4.174, 11.453], [9.768, 1.481, 10.241], [6.064, 0.06, 6.404], [7.864, 3.404, 5.984], [1.165, 8.214, 6.39], [2.559, 4.74, 5.236], [1.379, 4.453, 7.74], [7.439, 1.302, 9.07], [2.2, 0.716, 11.351], [1.242, 4.994, 6.188], [0.971, 6.608, 6.219], [2.498, 6.593, 9.225], [9.826, 2.855, 11.125], [8.793, 0.49, 9.436], [5.195, 1.424, 12.385], [7.189, 4.168, 9.845], [9.262, 3.897, 6.648], [3.867, 6.323, 8.477], [2.764, 9.008, 10.251], [5.434, 0.229, 7.904], [4.122, 8.143, 6.089], [0.586, 7.644, 10.384], [6.134, 4.733, 8.778], [9.126, 5.378, 7.29], [7.634, 10.082, 6.247], [3.843, 5.244, 7.283], [1.899, 8.786, 15.968], [5.392, 6.799, 22.082], [5.391, 9.522, 21.889], [0.323, 1.598, 18.588], [8.892, 6.799, 22.081], [7.144, 4.313, 23.843], [8.93, 3.585, 16.135], [5.378, 5.38, 18.129], [8.894, 9.522, 21.889], [0.141, 1.872, 23.893], [8.892, 3.02, 23.47], [8.806, -0.816, 19.7], [1.999, 9.389, 19.698], [3.641, 4.313, 23.844], [8.89, 1.548, 22.081], [3.603, 1.58, 18.53], [3.641, 7.121, 23.896], [7.141, 1.871, 23.899], [8.814, 3.706, 19.895], [3.66, 8.2, 20.009], [8.862, 1.309, 19.01], [8.893, 8.269, 23.472], [0.142, 7.121, 23.895], [0.142, 9.564, 23.846], [9.529, 3.702, 17.985], [1.939, 4.093, 19.787], [7.052, 0.112, 20.255], [7.032, 2.791, 19.92], [0.293, 7.933, 19.834], [0.264, 2.915, 20.177], [1.926, 2.901, 18.183], [0.141, 4.314, 23.844], [1.892, 3.019, 23.47], [6.895, 1.451, 18.314], [7.458, 8.18, 19.608], [7.294, 5.282, 20.058], [7.142, 9.562, 23.846], [3.696, 5.471, 20.153], [5.203, 0.278, 18.392], [8.893, 4.273, 21.886], [5.367, 7.884, 18.147], [1.892, 9.522, 21.889], [5.392, 4.273, 21.887], [5.392, 1.548, 22.083], [-0.178, 5.457, 20.268], [5.392, 3.02, 23.47], [7.141, 5.684, 22.37], [10.175, 1.582, 16.626], [2.281, 8.278, 17.813], [0.626, 7.261, 15.23], [1.892, 1.548, 22.081], [0.233, 0.067, 20.18], [3.642, 1.872, 23.896], [3.641, 0.433, 22.372], [5.516, 9.22, 19.669], [7.142, 7.121, 23.897], [1.891, 4.273, 21.887], [1.892, 8.269, 23.471], [8.728, -0.277, 15.54], [3.507, 0.256, 20.225], [0.141, 5.683, 22.369], [5.393, 8.27, 23.472], [0.14, 0.433, 22.37], [1.891, 6.8, 22.079], [3.642, 9.563, 23.847], [4.603, 5.173, 14.969], [1.536, 5.971, 18.794], [3.741, 6.784, 18.509], [1.903, 0.344, 18.249], [7.141, 0.434, 22.372], [3.641, 5.684, 22.369], [5.445, 4.158, 19.777], [3.227, -0.272, 15.979], [7.976, 7.965, 16.408], [3.786, 0.963, 15.212], [9.769, 9.334, 17.697], [3.07, 5.673, 16.856], [7.525, 4.975, 16.445], [0.135, 6.548, 19.17], [5.292, 2.85, 18.203], [7.492, -0.456, 17.694], [10.161, 4.926, 14.841], [7.284, 6.636, 18.025], [9.559, 6.497, 18.14], [9.505, 1.816, 14.38], [3.637, 2.96, 20.047], [5.624, 3.955, 16.406], [7.34, 2.386, 16.548], [4.135, 2.017, 16.312], [0.659, 6.337, 12.9], [3.314, 7.45, 15.142], [2.121, 5.314, 14.567], [3.354, 5.928, 15.39], [8.502, 9.304, 16.804], [9.968, 0.752, 15.323], [0.62, -0.221, 15.13], [5.166, 0.341, 14.682], [0.669, 5.968, 14.427]]}, "run_times": ["melt and quench of 2 cells with the learned potential PET-MAD, 64 runs (170 atoms): 2,141 to 4,055 s each on 4 vCPUs (AMD EPYC, Intel Xeon).", "r²SCAN relaxation, 128 runs (170 atoms): 120 to 1,456 s each on 16 vCPUs (AMD EPYC, Intel Xeon).", "HSE06 single point, 4 runs (170 atoms): 403 to 1,291 s each on 16 vCPUs (AMD EPYC, Intel Xeon)."]}